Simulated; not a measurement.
{"material": "amorphous Ti₆₂Pb₃₈ oxide", "nominal_atomic_percent": {"O": 61.83, "Pb": 14.5, "Ti": 23.66}, "how_its_cells_were_made": "The learned potential PET-MAD-S 1.6 cooled 6 melts of about 101 atoms (starting temperature 3200 to 3700 K) at 70 to 81 K/ps, with its pressure corrected to DFT's, to 45% of their starting temperature, and then to 300 K in a few ps. VASP, in r²SCAN+rVV10 without spin, then relaxed each glass's atoms and volume at 0 K. Springs kept the hot anions from pairing. So fast a quench leaves more disorder than a real glass has, and the composition may really crystallise or unmix.", "cell": "Number 2 of 6. One cell's values scatter about the glass's.", "atoms_in_the_cell": {"O": 62, "Pb": 14, "Ti": 24}, "structure": {"method": "A learned potential's quench, last relaxed in r²SCAN+rVV10 by our DFT code.", "cubic_cell_side_angstrom": 11.295, "positions_angstrom": {"O": [[9.2, 2.91, 0.47], [6.97, 11.12, 1.78], [6.41, 8.84, 0.37], [2.09, 8.2, 3.91], [4.95, 4.36, 0.45], [5.42, 2.27, 2.22], [1.21, 8.28, 8.73], [4.7, 8.32, 5.18], [0.5, 1.97, 1.63], [5.12, 4.25, 9.05], [3.43, 8.39, 7.41], [0.54, 2.53, 10.57], [4.01, 10.75, 8.03], [3.59, 2.02, 9.32], [8.15, 6.61, 5.23], [10.35, 10.06, 7.77], [0.89, 5.68, 8.68], [3.44, 10.37, 4.95], [1.33, 0.73, 4.31], [2.98, 1.47, 6.3], [3.52, 2.72, 3.89], [0.38, 10.28, 2.38], [9.16, 5.24, 9.58], [10.77, 5.57, 4.17], [9.69, 1.04, 9.67], [3.32, 9.25, 10.27], [0.14, 4.98, 0.71], [3.63, 6.83, 9.39], [9.0, 1.78, 6.44], [8.43, 3.86, 4.51], [7.46, 5.47, 0.68], [10.02, 7.3, 7.8], [0.06, 11.05, 11.19], [10.47, 8.63, 5.46], [2.39, 4.54, 10.56], [5.96, 7.19, 7.34], [11.01, 8.15, 0.7], [4.86, 0.21, 0.28], [2.2, 4.25, 2.29], [3.6, 5.63, 7.16], [6.54, 7.19, 2.65], [9.65, 0.47, 1.68], [9.34, 9.74, 10.52], [5.2, 0.59, 4.29], [1.43, 7.29, 6.31], [6.01, 6.65, 10.01], [5.77, 1.71, 7.19], [1.5, 9.85, 6.57], [1.27, 11.06, 8.93], [5.1, 9.66, 2.73], [10.84, 2.63, 4.0], [3.17, 2.62, 0.63], [9.89, 0.22, 4.22], [10.06, 4.61, 6.81], [8.79, 9.29, 2.06], [7.28, 9.78, 4.04], [4.41, 7.16, 0.83], [7.76, 1.43, 3.77], [5.03, 4.99, 2.83], [6.15, 10.15, 6.42], [3.27, 0.3, 2.51], [5.85, 9.17, 9.17]], "Pb": [[1.33, 4.06, 4.43], [7.6, 3.77, 10.37], [11.11, 7.82, 3.47], [5.98, 2.7, 4.62], [9.48, 4.66, 1.89], [1.38, 6.77, 10.99], [7.64, 0.55, 7.6], [5.8, 6.31, 4.87], [2.55, 0.57, 11.04], [6.89, 10.87, 10.73], [2.74, 9.34, 2.04], [0.68, 0.7, 6.65], [8.38, 8.57, 6.28], [8.2, 7.29, 10.43]], "Ti": [[0.03, 0.72, 2.97], [10.32, 9.74, 0.94], [3.97, 3.53, 2.16], [4.12, 1.25, 7.71], [3.16, 0.92, 4.35], [2.28, 6.67, 7.83], [3.88, 3.61, 10.35], [9.24, 2.09, 4.72], [10.38, 5.6, 8.28], [2.76, 8.73, 5.51], [10.48, 1.64, 0.1], [4.82, 8.05, 10.56], [6.84, 8.92, 2.22], [0.06, 8.62, 7.06], [2.46, 9.7, 8.66], [9.35, 5.23, 5.24], [4.98, 5.96, 8.47], [5.69, 5.87, 1.33], [8.44, 11.15, 3.0], [10.53, 10.76, 9.52], [5.42, 10.04, 4.63], [1.32, 3.6, 0.62], [5.15, 0.46, 2.03], [5.25, 8.96, 7.5]]}}, "density": {"method": "The volume that VASP's r²SCAN+rVV10 gave after the learned potential's quench.", "known_error": "It was 4% from the measured density (root mean square) in 45 oxide glasses and dense films.", "g_per_cm3": 5.81}, "thermal_conductivity": {"method": "Calculated by the harmonic theory of Allen and Feldman, in r²SCAN+rVV10 without spin, by our plane-wave PAW DFT code. That relaxed the cell's atoms again at its volume, to 0.003 eV/Å, and found its force constants by perturbation theory, at 500 eV and Γ. They were interpolated to 4×4×4 wavevectors, with the long-ranged forces of the Born charges. A mode's diffusivity sums its couplings to the others by the heat flux, and we gave that sum's delta function a Gaussian's standard deviation of 1 meV, which is four spacings of the lower half of the modes. The modes have Bose–Einstein statistics, and the structure is frozen at every temperature. Anharmonicity, the long free paths of sound waves, any electrons' heat and a film's interfaces are left out.", "known_error": "It usually reads low, and it failed its check on films. For about 55 bulk oxide glasses at room temperature, it gave a median 0.8 of the measured value, and 0.65 to 1.1 for eight in ten. About a quarter of those were measured as diffusivities, which we multiplied by our own heat capacities. For 19 oxide and nitride films the median was 0.8 too, but that range was 0.5 to 1.6, and it predicted the changes between one laboratory's films no better than assuming none. In–Zn and In–Ga–Zn oxides read 0.45 to 0.75, and no oxide of Hf or Zr could be checked. Other temperatures are nearly unchecked, and the cold values can be much lower still, as Si₃N₄'s was at 100 K.", "at_300_k_w_per_m_k": 0.613, "along_x_y_and_z_at_300_k_w_per_m_k": [0.64, 0.571, 0.628], "by_temperature_w_per_m_k": {"100 K": 0.28, "150 K": 0.403, "200 K": 0.496, "250 K": 0.564, "300 K": 0.613, "400 K": 0.674, "500 K": 0.708, "600 K": 0.729}}, "dielectric_response": {"method": "Perturbation theory in r²SCAN+rVV10 by our DFT code, on a shifted 2×2×2 mesh, with the ions' part from the harmonic modes at Γ. One soft mode can dominate that part in a cell.", "known_error": "These weren't themselves checked against measurements. In 356 oxide cells both constants were a median 2% above those of a method in VASP, whose static constant erred by about 25% against measured oxides. That one was 1.6 to 1.8 times too high for five of nine films with much La or Zr, and only 0.4 to 0.6 of the four highest measured constants, those of Nb₂O₅, SrTa₂O₆, LaLuO₃ and a bismuth borate.", "electronic_dielectric_constant": 5.11, "static_dielectric_constant": 28.2, "mean_born_charges_e": {"O": -2.62, "Pb": 3.31, "Ti": 4.84}}, "run_times": ["r²SCAN+rVV10 relaxation, perturbation theory with a field and Allen–Feldman sums in our DFT code (100 atoms): 574 s on 16 vCPUs (AMD EPYC)."]}